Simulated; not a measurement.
{"title": "HF turning OH into H₂O, with NH₃ as the proton's relay, on hydroxylated monoclinic HfO₂(-111), with 2.3 terminal OH, 2.3 bridging OH and 2.3 H₂O per nm²", "sort": "an anion's removal by an acid", "process": "chemical etching, by neutral molecules or atoms in a vacuum, with no ions, light or solvent", "equation": "*Hf + *OH + HF(g) + NH₃(g) → *Hf–F + H₂O(g) + NH₃(g)", "notation": "A star marks an atom that is bound to the rest of the solid, a dot a dangling bond, and (g) one molecule or atom in the gas.", "surface": "hydroxylated monoclinic HfO₂(-111), with 2.3 terminal OH, 2.3 bridging OH and 2.3 H₂O per nm².", "molecules": ["HF, hydrogen fluoride", "NH₃, ammonia"], "series": [{"series": "A molecule parts over two of the surface's atoms (the etchant: HF; the surface: hydroxylated monoclinic HfO₂(-111), with 2.3 terminal OH, 2.3 bridging OH and 2.3 H₂O per nm²; the atoms to which its halves are drawn: Hf and OH)", "what_changes": "the proton's relay", "here": "NH₃"}, {"series": "A molecule parts over two of the surface's atoms (the etchant: HF; the proton's relay: NH₃; the atoms to which its halves are drawn: a cation and OH)", "what_changes": "the surface and its site", "here": "hydroxylated monoclinic HfO₂(-111), with 2.3 terminal OH, 2.3 bridging OH and 2.3 H₂O per nm²; Hf and OH"}], "method": {"slab": "The slab was cut from the bulk crystal, with 3 trilayers, of which the lowest is held. Water was partly split on it, at places that were sought with the learned potential PET-MAD and ranked in r²SCAN+rVV10. Its back has the same ending, which is held too. For this record DFT relaxed all but the 54 held atoms of the slab's 144 (Hf₃₆H₂₄O₈₄), in a periodic cell of 11.87 by 12.09 Å at 114° (1.31 nm²) that is 27.5 Å high.", "dft": "Plane-wave PAW DFT, with a cutoff of 570 eV (around which the plane waves fade out), the Γ point alone, Gaussian smearing of 0.01 eV and a dipole correction. Each gas is one molecule in a box, at the same cutoff. Structures were converged on r²SCAN+rVV10's own forces, to 0.03 eV/Å unless a doubt says otherwise, by our optimiser, in which a learned potential only chooses the next point. Each energy is then a single point with a search for lower electronic states, magnetic ones included. The values in HSE06-D3(BJ), rev-vdW-DF2, RPBE and ωB97M-V are such single points on r²SCAN+rVV10's structures, and not those methods' own minima or saddles. RPBE has no dispersion term, so can put a state that dispersion binds, as it does a large adsorbed molecule, far too high.", "search": "Paths were searched with the potential PET-MAD (PET-MAD-S 1.6, learned from r²SCAN without spin), with D3(BJ) added. From 5 choices of reacting atoms it relaxed 164 poses with the bonds half made, tried to climb from 25 of them to saddles, and drove the bonds from 16 other starts, and found 18 paths, repeats included. The choices were of these sorts: over two bonded atoms; over two atoms that aren't bonded. 5 of the lowest paths were then tried in DFT. The record gives one that runs downhill from the gas if there is one, and otherwise the lowest, preferring those without side reactions. Each saddle has a negative curvature in DFT, and was followed down on both sides. A lower path, or another reaction altogether, may exist. Any barrier between the gas and the path's start wasn't searched for in DFT. Beside those counts, a second search from 37 new starts, with another learned potential, offered DFT two further paths. The lowest product was also sought by a second search, from new starts.", "zero_point_terms": "They are harmonic, from the vibrations of 17 atoms at and around the reacting bonds, with all the others held.", "warnings": "The optimiser's points go through the program's interface for dynamics, which can warn of a trajectory's energy whenever the search jumps to an unrelated structure. A real change of electronic state at a given structure shows against its single point, and is then listed as a doubt."}, "known_errors": ["This sort of step hasn't been checked against measurements. Where 17 saddles from the same search were set against experiments, mostly for small molecules on silicon and metals, r²SCAN+rVV10's energy from the gas was off by 0.38 eV on average (70% of their mean size), and too low in 16.", "In a random 44 steps with a whole barrier, a harder search from another seed moved that by a mean 0.04 eV (3%), and lowered no highest saddle by over 0.05 eV, but in two it found only a barrier 0.3 or 0.5 eV (5 or 48%) higher. Of eight with a partial or stray path, it lowered one by 1.05 eV (75% of those barriers' mean). Of 11 with no barrier, it gave a saddle in one. ", "Energies are electronic ones, extrapolated to no smearing, with no zero-point, thermal or entropy terms and no spin–orbit coupling. They hold for this slab and coverage, and the slab's size wasn't varied for this case."], "doubts": ["Some of these results are doubtful; see the notes after them."], "reacting_bonds": {"mechanism_searched": "The molecule's F goes to Hf. Its H goes to OH, which leaves as H₂O. The proton goes by way of NH₃, which takes it and gives up one of its own.", "site_and_mechanism": "over two atoms that aren't bonded", "bonds_to_form": ["Hf115–F145", "N147–H146", "O130–H148"], "bonds_to_break": ["F145–H146", "N147–H148"], "bonds_free_to_break_or_stay": ["O130–Hf103"]}, "outcome": "One saddle was found on the path. The step's largest rise is from the path's start to the products apart. The path's end is barely a minimum, and would hardly last.", "values": [{"quantity": "barrier, for a later part of the step", "definition": "The energy of the saddle less that of the path's start. Each method takes its own largest such value, among the sound states that it calculated, so in HSE06-D3(BJ), rev-vdW-DF2 and ωB97M-V it's from the adsorbed complex to the saddle.", "eV": {"r²SCAN+rVV10": 0.08, "HSE06-D3(BJ)": 0.13, "rev-vdW-DF2": 0.11, "RPBE": 0.03, "ωB97M-V": 0.12}, "agreement": "The slab's 4 methods with dispersion span 0.05 eV.", "zero_point_term_to_add_eV": {"r²SCAN+rVV10": -0.1}}, {"quantity": "saddle's energy from the gas, for a later part of the step", "definition": "The energy of the saddle less that of the reactants apart. It's negative where the saddle lies below the gas's level.", "eV": {"r²SCAN+rVV10": -2.15, "HSE06-D3(BJ)": -1.95, "rev-vdW-DF2": -1.87, "RPBE": -1.04, "ωB97M-V": -1.91}, "agreement": "The slab's 4 methods with dispersion agree on the sign, and span 0.28 eV, or 13% of r²SCAN+rVV10's value. RPBE, without dispersion, has the same sign as r²SCAN+rVV10.", "zero_point_term_to_add_eV": {"r²SCAN+rVV10": 0.13}}, {"quantity": "reverse barrier, for a part of the step", "definition": "The energy of the saddle less that of the path's end.", "eV": {"r²SCAN+rVV10": 0.01, "HSE06-D3(BJ)": 0.03, "rev-vdW-DF2": 0.01, "RPBE": 0.04, "ωB97M-V": 0.05}, "agreement": "The slab's 4 methods with dispersion span 0.04 eV.", "zero_point_term_to_add_eV": {"r²SCAN+rVV10": -0.05}}, {"quantity": "largest rise", "definition": "Each method's own largest rise from one state to a later one, between the reactants and the products, among the states that it calculated. In r²SCAN+rVV10 it's from the path's start to the products apart. In r²SCAN+rVV10 its surface after the step lies 0.21 eV above the lowest product found, so a better way to the gas may need up to that much less.", "eV": {"r²SCAN+rVV10": 1.94, "HSE06-D3(BJ)": 1.85, "rev-vdW-DF2": 1.73, "RPBE": 0.64, "ωB97M-V": 1.78}, "agreement": "The slab's 4 methods with dispersion span 0.21 eV, or 11% of r²SCAN+rVV10's value.", "zero_point_term_to_add_eV": {"r²SCAN+rVV10": -0.24}}, {"quantity": "adsorption energy", "definition": "The energy of the adsorbed complex less that of the reactants apart. It's negative where the gas binds, before it reacts. Only places near the reacting sites were searched.", "eV": {"HSE06-D3(BJ)": -2.08, "rev-vdW-DF2": -1.98, "RPBE": -1.05, "ωB97M-V": -2.03}, "zero_point_term_to_add_eV": {"r²SCAN+rVV10": 0.19}}, {"quantity": "reaction energy", "definition": "The energy of the products apart less that of the reactants apart. It's negative where the step releases energy. The surface after was relaxed from this path's end, and may not be in its lowest form.", "eV": {"r²SCAN+rVV10": -0.29, "HSE06-D3(BJ)": -0.24, "rev-vdW-DF2": -0.25, "RPBE": -0.44, "ωB97M-V": -0.25}, "agreement": "The slab's 4 methods with dispersion agree on the sign, and span 0.05 eV, or 17% of r²SCAN+rVV10's value. RPBE, without dispersion, has the same sign as r²SCAN+rVV10.", "zero_point_term_to_add_eV": {"r²SCAN+rVV10": -0.02}}, {"quantity": "reaction energy to the lowest product found", "definition": "The same equation's energy, to the lowest product of a separate search over sites and conformers, which a learned potential proposed and DFT relaxed. No path to that product was calculated. This case's series take this value. Its route or site: over two bonded atoms. In it Hf103 is bonded to F145, O109, O97, O108, O94, O118 and O85; F145 is bonded to Hf103.", "eV": {"r²SCAN+rVV10": -0.5, "HSE06-D3(BJ)": -0.45, "rev-vdW-DF2": -0.46, "RPBE": -0.57, "ωB97M-V": -0.48}, "agreement": "The slab's 4 methods with dispersion agree on the sign, and span 0.05 eV, or 10% of r²SCAN+rVV10's value. RPBE, without dispersion, has the same sign as r²SCAN+rVV10."}, {"quantity": "reaction energy before anything leaves", "definition": "The energy of the path's end less that of the reactants apart.", "eV": {"r²SCAN+rVV10": -2.15, "HSE06-D3(BJ)": -1.98, "rev-vdW-DF2": -1.88, "RPBE": -1.08, "ωB97M-V": -1.96}, "agreement": "The slab's 4 methods with dispersion agree on the sign, and span 0.27 eV, or 13% of r²SCAN+rVV10's value. RPBE, without dispersion, has the same sign as r²SCAN+rVV10.", "zero_point_term_to_add_eV": {"r²SCAN+rVV10": 0.17}}, {"quantity": "desorption energy of what leaves", "definition": "The energy of the products apart less that of the path's end. It includes the surface's relaxation afterwards, and no barrier to it was searched for. In r²SCAN+rVV10 its surface after the step lies 0.21 eV above the lowest product found, so a better way to the gas may need up to that much less.", "eV": {"r²SCAN+rVV10": 1.86, "HSE06-D3(BJ)": 1.74, "rev-vdW-DF2": 1.63, "RPBE": 0.64, "ωB97M-V": 1.7}, "agreement": "The slab's 4 methods with dispersion agree on the sign, and span 0.23 eV, or 12% of r²SCAN+rVV10's value. RPBE, without dispersion, has the same sign as r²SCAN+rVV10.", "zero_point_term_to_add_eV": {"r²SCAN+rVV10": -0.19}}], "notes": ["No rate is given, since the barrier or the vibrations that were calculated don't support one."], "states": {"about": "All of these are r²SCAN+rVV10's, unless a key names another method. An atom's number is its place in the cell, and a bonded neighbour is any atom within about 1.3 times the sum of the covalent radii, which at a saddle can be a mere contact. Energies count from the surface before the step, with any arriving gas far away. An imaginary wavenumber is from DFT's curvature along a direction that the optimiser's model gave, so its size is a lower limit. Stiff vibrations are the harmonic ones above 1300 cm⁻¹, of the atoms around the reacting bonds alone. A slab's gap and edges are those of the whole thin slab at its k-points, surface states and underside included, so they aren't the material's own. Where a molecule has no bound empty level, its LUMO is a state of its box. The dipole is the whole cell's, and is positive where its positive end is on top.", "in_order": [{"state": "the surface before the step", "is": "a minimum", "lengths_Å": {"O130–Hf103": 2.09}, "stiff_vibrations_per_cm": [3608, 3831], "bonded_neighbours_Å": {"Hf103": "O109 2.06, O130 2.09, O97 2.11, O108 2.15, O118 2.18, O94 2.18, O85 2.26", "Hf115": "O92 1.98, O109 2.05, O95 2.11, O119 2.15, O125 2.16, O121 2.18", "O130": "H142 0.96, Hf103 2.09"}, "bader_charges_e": {"Hf103": 2.72, "Hf115": 2.72, "O130": -1.27}, "gap_eV": {"r²SCAN+rVV10": 4.85, "HSE06-D3(BJ)": 5.89}, "band_edges_from_the_vacuum_eV": {"r²SCAN+rVV10": {"highest_filled": -6.57, "lowest_empty": -1.72}, "HSE06-D3(BJ)": {"highest_filled": -7.28, "lowest_empty": -1.39}}, "dipole_e_Å": 0.0}, {"state": "the first arriving gas", "is": "a molecule of HF", "lengths_Å": {"F145–H146": 0.92}, "stiff_vibrations_per_cm": [4095], "bonded_neighbours_Å": {"F145": "H146 0.92", "H146": "F145 0.92"}, "bader_charges_e": {"F145": -0.72, "H146": 0.72}, "homo_lumo_gap_eV": {"r²SCAN+rVV10": 9.73, "HSE06-D3(BJ)": 10.74}}, {"state": "the second arriving gas", "is": "a molecule of NH₃", "lengths_Å": {"N147–H148": 1.01}, "stiff_vibrations_per_cm": [1670, 1671, 3475, 3592, 3594], "bonded_neighbours_Å": {"N147": "H150 1.01, H148 1.01, H149 1.01", "H148": "N147 1.01"}, "bader_charges_e": {"N147": -1.05, "H148": 0.35}, "homo_lumo_gap_eV": {"r²SCAN+rVV10": 6.23, "HSE06-D3(BJ)": 6.76}}, {"state": "the adsorbed complex", "is": "a minimum off the path, the lowest that was found with the gas whole, which may lie at another site", "lengths_Å": {"N147–H146": 2.66, "F145–H146": 1.05, "N147–H148": 1.02, "N147–Hf116": 2.35, "H146–O124": 1.32}, "stiff_vibrations_per_cm": [1645, 1658, 1904, 3399, 3513, 3539, 3661, 3837], "bonded_neighbours_Å": {"O124": "H128 0.99, Hf100 2.21, Hf116 2.29", "F145": "H146 1.05", "H146": "F145 1.05", "N147": "H149 1.02, H148 1.02, H150 1.02, Hf116 2.35", "H148": "N147 1.02"}, "bader_charges_e": {"Hf116": 2.72, "O124": -1.32, "F145": -0.78, "H146": 0.7, "N147": -1.16, "H148": 0.41, "sum over the atoms from the gas": 0.01}, "gap_eV": {"r²SCAN+rVV10": 4.87, "HSE06-D3(BJ)": 5.91}, "dipole_e_Å": 0.05, "other_bonds_since_the_reactants": "Hf116–N147 formed"}, {"state": "the path's start", "is": "a minimum", "energy_eV": -2.23, "lengths_Å": {"Hf115–F145": 2.07, "N147–H146": 1.07, "O130–H148": 1.61, "F145–H146": 1.48, "N147–H148": 1.07, "O130–Hf103": 2.16}, "bonded_neighbours_Å": {"Hf115": "F145 2.07, O109 2.08, O92 2.09, O95 2.13, O119 2.17, O121 2.22, O125 2.24", "O130": "H142 0.96, Hf103 2.16", "F145": "Hf115 2.07", "H146": "N147 1.07", "N147": "H150 1.01, H149 1.02, H146 1.07, H148 1.07", "H148": "N147 1.07"}, "bader_charges_e": {"Hf103": 2.72, "Hf115": 2.77, "O130": -1.28, "F145": -0.78, "H146": 0.57, "N147": -1.16, "H148": 0.54, "sum over the atoms from the gas": 0.04}, "gap_eV": {"r²SCAN+rVV10": 4.79, "HSE06-D3(BJ)": 5.59}, "dipole_e_Å": 0.65}, {"state": "the saddle", "is": "a saddle", "energy_eV": -2.15, "lengths_Å": {"Hf115–F145": 2.03, "N147–H146": 1.04, "O130–H148": 1.18, "F145–H146": 1.68, "N147–H148": 1.33, "O130–Hf103": 2.22}, "angles_deg": {"H146–F145–Hf115": 109, "F145–H146–N147": 173, "H148–N147–H146": 112, "N147–H148–O130": 175, "Hf103–O130–H148": 135}, "imaginary_wavenumber_per_cm": 298, "bonded_neighbours_Å": {"Hf103": "O109 2.05, O97 2.09, O108 2.14, O118 2.17, O94 2.18, O85 2.18, O130 2.22", "Hf115": "F145 2.03, O109 2.09, O92 2.11, O95 2.14, O119 2.17, O121 2.21, O125 2.23", "O130": "H142 0.96, H148 1.18, Hf103 2.22", "F145": "Hf115 2.03", "H146": "N147 1.04", "N147": "H150 1.01, H149 1.02, H146 1.04, H148 1.33", "H148": "O130 1.18, N147 1.33"}, "bader_charges_e": {"Hf103": 2.73, "Hf115": 2.78, "O130": -1.28, "F145": -0.78, "H146": 0.51, "N147": -1.15, "H148": 0.6}, "gap_eV": {"r²SCAN+rVV10": 4.81, "HSE06-D3(BJ)": 5.74}, "dipole_e_Å": 0.45}, {"state": "the path's end", "is": "a minimum", "energy_eV": -2.15, "lengths_Å": {"Hf115–F145": 2.02, "N147–H146": 1.03, "O130–H148": 1.08, "F145–H146": 1.75, "N147–H148": 1.49, "O130–Hf103": 2.26}, "bonded_neighbours_Å": {"Hf103": "O109 2.05, O97 2.09, O108 2.14, O85 2.17, O118 2.17, O94 2.18, O130 2.26", "Hf115": "F145 2.02, O109 2.10, O92 2.11, O95 2.15, O119 2.17, O121 2.21, O125 2.23", "O130": "H142 0.97, H148 1.08, Hf103 2.26", "F145": "Hf115 2.02", "H146": "N147 1.03", "N147": "H150 1.01, H149 1.01, H146 1.03", "H148": "O130 1.08"}, "bader_charges_e": {"Hf103": 2.73, "Hf115": 2.78, "O130": -1.28, "F145": -0.78, "H146": 0.48, "N147": -1.15, "H148": 0.62}, "gap_eV": {"r²SCAN+rVV10": 4.81, "HSE06-D3(BJ)": 5.77}, "dipole_e_Å": 0.39}, {"state": "the surface after the step", "is": "a minimum", "lengths_Å": {"Hf115–F145": 1.98}, "stiff_vibrations_per_cm": [3882], "bonded_neighbours_Å": {"Hf103": "O109 2.03, O85 2.07, O97 2.09, O118 2.10, O108 2.13, O94 2.18", "F145": "Hf115 1.98"}, "bader_charges_e": {"Hf103": 2.68, "Hf115": 2.78, "F145": -0.76}, "gap_eV": {"r²SCAN+rVV10": 4.83, "HSE06-D3(BJ)": 5.86}, "band_edges_from_the_vacuum_eV": {"r²SCAN+rVV10": {"highest_filled": -6.57, "lowest_empty": -1.74}, "HSE06-D3(BJ)": {"highest_filled": -7.31, "lowest_empty": -1.45}}, "dipole_e_Å": -0.02}, {"state": "the first leaving gas", "is": "a molecule of H₂O", "lengths_Å": {"O130–H148": 0.96}, "stiff_vibrations_per_cm": [1642, 3809, 3912], "bonded_neighbours_Å": {"O130": "H148 0.96, H142 0.96", "H148": "O130 0.96"}, "bader_charges_e": {"O130": -1.14, "H148": 0.57}, "homo_lumo_gap_eV": {"r²SCAN+rVV10": 7.22, "HSE06-D3(BJ)": 7.97}}, {"state": "the second leaving gas", "is": "a molecule of NH₃", "lengths_Å": {"N147–H146": 1.01}, "stiff_vibrations_per_cm": [1669, 1669, 3474, 3591, 3592], "bonded_neighbours_Å": {"H146": "N147 1.01", "N147": "H146 1.01, H150 1.01, H149 1.01"}, "bader_charges_e": {"H146": 0.35, "N147": -1.05}, "homo_lumo_gap_eV": {"r²SCAN+rVV10": 6.23, "HSE06-D3(BJ)": 6.76}}]}, "structures": {"about": "Positions in Å of the reacting groups and the atoms that hold them, with the vacuum along +z. The minima and saddles are r²SCAN+rVV10's. The slab is periodic in its plane, so two bonded atoms may be printed a cell apart.", "the path's start": "O85 1.62 5.61 12.60; O92 -0.22 2.69 13.67; O94 3.24 7.23 13.93; O95 -3.01 3.58 13.99; O97 2.45 3.69 14.19; Hf103 1.99 5.65 14.79; O108 0.90 7.50 14.81; O109 0.03 5.11 15.10; Hf115 -1.30 3.52 15.26; O118 4.03 5.31 15.49; O119 -2.21 1.55 15.33; O121 -2.39 5.42 15.62; O125 0.50 2.55 16.18; O130 1.81 5.63 16.94; H142 2.70 5.63 17.31; F145 -1.78 3.40 17.27; H146 -0.86 4.24 18.08; N147 -0.18 4.91 18.57; H148 0.68 5.08 17.95; H149 -0.64 5.81 18.66; H150 0.08 4.55 19.48", "the saddle": "O85 1.62 5.62 12.61; O92 -0.22 2.69 13.68; O94 3.23 7.23 13.93; O95 -3.01 3.58 13.99; O97 2.45 3.69 14.19; Hf103 1.99 5.64 14.76; O108 0.91 7.49 14.88; O109 0.03 5.11 15.10; Hf115 -1.31 3.52 15.28; O118 4.01 5.32 15.49; O119 -2.22 1.55 15.32; O121 -2.39 5.42 15.60; O125 0.49 2.52 16.17; O130 1.87 5.55 16.98; H142 2.77 5.43 17.31; F145 -1.78 3.40 17.25; H146 -0.63 4.25 18.15; N147 0.10 4.83 18.60; H148 1.07 5.16 17.75; H149 -0.35 5.69 18.89; H150 0.43 4.34 19.43", "the path's end": "O85 1.62 5.62 12.61; O92 -0.22 2.70 13.68; O94 3.23 7.23 13.92; O95 -3.01 3.58 13.99; O97 2.45 3.69 14.19; Hf103 1.98 5.65 14.74; O108 0.91 7.49 14.88; O109 0.04 5.11 15.12; Hf115 -1.30 3.52 15.29; O118 4.00 5.32 15.49; O119 -2.22 1.55 15.31; O121 -2.39 5.42 15.60; O125 0.47 2.51 16.17; O130 1.91 5.60 17.00; H142 2.82 5.43 17.29; F145 -1.79 3.39 17.25; H146 -0.61 4.24 18.23; N147 0.15 4.77 18.67; H148 1.20 5.19 17.70; H149 -0.27 5.64 19.00; H150 0.46 4.26 19.49"}, "notes_on_the_results": {"doubts": ["At the path's start F145–H146 parted already. No saddle was located for that, and one may lie higher."]}, "run_times": ["search for the step's paths with the learned potential PET-MAD and D3(BJ) (150 atoms): 7,273 s on 16 vCPUs (AMD EPYC).", "starts for a second search with the learned potential PET-MAD and D3(BJ) (150 atoms): 771 s on 8 vCPUs (AMD EPYC).", "searches for saddles and their ends with a learned potential, and not DFT (150 atoms): 62 s on one shared H100.", "single points on a second search's paths with the learned potential PET-MAD and D3(BJ) (150 atoms): 370 s on 4 vCPUs (AMD EPYC).", "r²SCAN+rVV10 relaxation, with the learned potential PET-MAD choosing the steps, 14 runs (143 to 150 atoms): 53 to 200 s each on 16 vCPUs (AMD EPYC, Intel Xeon).", "r²SCAN+rVV10 single point, with a search for lower electronic states, 17 runs (143 to 150 atoms): 118 to 616 s each on 16 vCPUs (AMD EPYC, Intel Xeon).", "r²SCAN+rVV10 relaxation of a molecule in the DFT code, with the learned potential PET-MAD choosing the steps, 5 runs (2 to 4 atoms): 11 to 29 s each on 8 vCPUs (AMD EPYC, Intel Xeon).", "r²SCAN+rVV10 single point of a molecule in the DFT code, with a search for lower electronic states, 5 runs (2 to 4 atoms): 17 to 28 s each on 8 vCPUs (AMD EPYC, Intel Xeon).", "r²SCAN+rVV10 search for saddles and their ends in the DFT code, with the learned potential PET-MAD choosing the steps (150 atoms): 1,156 s on 16 vCPUs (Intel Xeon).", "search for the lowest product with the learned potential PET-MAD and D3(BJ), 2 runs (146 to 150 atoms): 460 to 467 s each on 16 vCPUs (AMD EPYC).", "first guesses at the step's saddles with the learned potential PET-MAD and D3(BJ) (146 atoms): 289 s on 16 vCPUs (Intel Xeon).", "relaxations with a learned potential, and not DFT (143 atoms): 19 s on one shared H100.", "checks of the proposed structures with the learned potential PET-MAD and D3(BJ) (146 atoms): 58 s on 8 vCPUs (Intel Xeon).", "relaxations with the learned potential PET-MAD and D3(BJ) (143 atoms): 77 s on 8 vCPUs (AMD EPYC).", "rev-vdW-DF2 single point, with a search for lower electronic states, 3 runs (143 to 150 atoms): 87 to 116 s each on 16 vCPUs (AMD EPYC, Intel Xeon).", "RPBE single point, with a search for lower electronic states, 3 runs (143 to 150 atoms): 47 to 59 s each on 16 vCPUs (AMD EPYC).", "HSE06-D3(BJ) single point, with a search for lower electronic states, 3 runs (143 to 150 atoms): 19 to 20 s each on one H200.", "ωB97M-V single point, with a search for lower electronic states, 3 runs (143 to 150 atoms): 51 to 74 s each on one H200.", "rev-vdW-DF2 single point of a molecule in the DFT code, with a search for lower electronic states, 4 runs (2 to 4 atoms): 9 to 15 s each on 8 vCPUs (AMD EPYC).", "RPBE single point of a molecule in the DFT code, with a search for lower electronic states, 4 runs (2 to 4 atoms): 6 to 13 s each on 8 vCPUs (AMD EPYC, Intel Xeon).", "HSE06-D3(BJ) single point of a molecule in the DFT code, with a search for lower electronic states, 4 runs (2 to 4 atoms): 10 to 13 s each on 8 vCPUs (AMD EPYC).", "ωB97M-V single point of a molecule in the DFT code, with a search for lower electronic states, 4 runs (2 to 4 atoms): 30 to 61 s each on 8 vCPUs (AMD EPYC, Intel Xeon).", "rev-vdW-DF2 single points on 4 structures in the DFT code, with a search for lower electronic states (150 atoms): 397 s on 16 vCPUs (Intel Xeon).", "RPBE single points on 4 structures in the DFT code, with a search for lower electronic states (150 atoms): 199 s on 16 vCPUs (AMD EPYC).", "HSE06-D3(BJ) single points on 4 structures in the DFT code, with a search for lower electronic states (150 atoms): 79 s on one H200.", "ωB97M-V single points on 4 structures in the DFT code, with a search for lower electronic states (150 atoms): 215 s on one H200.", "r²SCAN+rVV10 force constants by finite differences in the DFT code, 6 runs (143 to 150 atoms): 592 to 2,146 s each on 16 vCPUs (AMD EPYC, Intel Xeon).", "r²SCAN+rVV10 force constants by finite differences in the DFT code, 4 runs (2 to 4 atoms): 25 to 73 s each on 8 vCPUs (AMD EPYC, Intel Xeon)."]}